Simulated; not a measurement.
{"formula": "CdCr2Se4", "space_group": "Fd-3m", "property": "the gap and the moments in a hybrid functional", "method": {"name": "a hybrid functional, starting from the crystal as relaxed in r²SCAN", "program": "dft", "settings": {"hybrid": "r2SCANh"}, "run_in": "r²SCANh", "as_run": ["The DFT code calculated the crystal as relaxed in r²SCAN, with no atom moved and in its magnetic order, in r²SCANh, which has 10% exact exchange at every range, with the rest of exchange and correlation from r²SCAN."], "in_general": "Bands and any moments are made self-consistent in the hybrid from the ground state's magnetic order, with atoms held and without spin–orbit coupling. The less a crystal screens, the more exact exchange it needs. In our tests against 125 nonmagnetic solids' measured gaps, HSE06 was mostly nearer where PBE0 gave under 5 eV, which averaged 0.5 too wide. PBE0 was nearer above. Beyond 6.5 eV both fell short. The DFT code gives the levels and the moments, and our own scripts find the band edges among them."}, "notes": ["The DFT code calculated the crystal as relaxed in r²SCAN, with no atom moved and in its magnetic order, in r²SCANh, which has 10% exact exchange at every range, with the rest of exchange and correlation from r²SCAN."], "structure": {"origin_choice": 2, "cell": {"a": 10.81}, "sites": [["Cd", "8a", 0.125, 0.125, 0.125], ["Cr", "16d", 0.5, 0.5, 0.5], ["Se", "32e", 0.2646, 0.2646, 0.2646]], "relaxed_in": "r²SCAN", "starting_structure": "a measured one from the Crystallography Open Database"}, "values": {"band_gap_by_r²SCANh_in_eV": 1.35}, "notes_on_the_results": {"notes": ["Band gap (r²SCANh): 1.35 eV, indirect, from Γ to a point near k = (0.86, 0, 0). Both edges belong to the majority spin. The least direct gap within one spin is 1.72 eV, at Γ. r²SCAN's own gap is 0.88 eV, and its least direct gap within one spin is 1.08 eV. Here k is in the reciprocal axes of the conventional cell.", "Moments in r²SCANh: Cr 3.01 (2.96 before) μB, with a net moment of 6.00 μB per formula unit."]}, "run_times": {"this_calculation": ["r²SCANh single point, 2 runs (14 atoms, 3×3×3 k-mesh, spin-polarised): 45 to 50 s each on 16 vCPUs (Intel Xeon).", "r²SCANh single point with band energies, 2 runs (14 atoms, 3×3×3 k-mesh, bands at 4 k-points, spin-polarised): 95 s to 2.4 min each on 16 vCPUs (AMD EPYC).", "PBEsol+U single point, 6 runs (14 atoms, 2×2×2 k-mesh, spin-polarised): 21 to 43 s each on 4 vCPUs (Intel Xeon), summing to 3.1 min.", "PBEsol+U search for the lowest filling of the orbitals (14 atoms, 2×2×2 k-mesh, spin-polarised, light settings): 17 s on 4 vCPUs (Intel Xeon).", "Together these used 1.7 vCPU-hours."]}}